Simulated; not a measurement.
{"series": "Hyperfine couplings: oxygen vacancies in amorphous InGaZnO₄ of low density (4.75 g/cm³)", "what_changes": "the site", "about": "These values are gathered from the members' own records, and the series may have further members that aren't given here. A pair of members is compared in the methods that have both. The methods disagree on it if two put it in opposite orders, each by more than any stated margin, and it's otherwise too close to tell if one is within that margin. Signs are counted likewise. A percentage is null where the mean size is within the margin. Agreement between methods doesn't show that they're right.", "quantities": [{"quantity": "the standard deviation of the whole ESR pattern at charge +1, in mT", "methods_and_checks": ["Plane-wave PAW DFT in VASP 6.6.1, with the potentials In_d, Ga_d_GW, Zn, O and H, at 450 eV, in a periodic amorphous cell of about 72 metal atoms, made self-consistent at the one k-point (¼, ¼, ¼). Each run begins with a rough one in PBEsol, which in a charged cell gives a BRMIX warning, as it starts from neutral atoms. Every run is a single point at a structure that r²SCAN relaxed in our DFT code, in a cell that a learned potential had quenched. A defect's structure is a minimum from a search about one site. It needn't be the lowest there, nor its charge the stable one. The cell has one defect for about 100 O, and a uniform background cancels any charge. Its O are matched to the perfect film's by the least movement, which also names any vacant site, and a distance from the defect is from the nearest of that site and its H. r²SCAN and LAK are meta-GGAs, and HSE06 is a screened hybrid. A hyperfine coupling, as ESR or ENDOR sees it, is between the cell's one unpaired electron and a nucleus, with the atoms at rest, scalar relativity and no spin–orbit coupling. It has an isotropic (Fermi contact) part and a dipolar one, and its principal values include both. The core's polarisation is included for O, and left out for the metals. The nuclear g-factors are 5.586 for ¹H, −0.758 for ¹⁷O, 1.231 for ¹¹⁵In, 1.344 for ⁶⁹Ga and 0.350 for ⁶⁷Zn, from PySCF's table. An atom's spin is that within its own sphere, so the atoms' spins add up to less than one, and H's small sphere holds only about 37% of a neutral H atom's. The spread is the share of the atoms over which the spin lies, by the participation ratio of their spins' sizes. The pattern's standard deviation is that in field of all the ESR lines together, resolved splittings included, from the couplings of all the cell's In, Ga and H, taken as those isotopes, over all directions, at a g of 2 and in a much greater field. It isn't one line's width, and where one nucleus gives most of it, ESR may see separate lines. In, Ga and Zn count as bonded to O within 2.65, 2.35 and 2.5 Å, and to H within 2.45, 2.2 and 2.25, and H to O within 1.3. Such a form is almost never the stable one, and many sites have none. Of about 2,100, 99% lay over the mean of the two neighbouring charges in HSE06, and a neutral H atom by 1.7 to 3.2 eV. In eight small radicals in r²SCAN, each element's largest principal values were on average within 3% of those of PySCF with all electrons. In another, whose spin lies in a p orbital of O, r²SCAN's isotropic part there was 50% too large, and HSE06's 4%. At a Zn with spin in its d shell, the core's term that is left out can exceed the isotropic coupling. In six defects' cells in r²SCAN, four k-points moved the largest isotropic coupling by at most 3%, though in three the gap closed, so a larger cell, which wasn't tried, might not hold the electron so. LAK's and HSE06's values are at r²SCAN's structure, and would differ at their own. No second code has repeated a film. Against the largest principal values at ten nuclei, of interstitial Zn in ZnSe, H in CaF₂, muonium in MgO and the radicals ZnH, GaO and InO, HSE06's median miss was 5%, with eight within 30%, which passes our bars of 15% and three quarters. r²SCAN's was 5%, and LAK's 6%. But the only Ga and In among them, in GaO and InO, were 46 and 68% too small in HSE06, 30 and 44% in r²SCAN, and 10 and 12% in LAK. We found no measured coupling of a vacancy, or in a film."], "members": [{"member": "cell 1, site 100", "r²SCAN": 683.4, "LAK": 700.3, "HSE06": 718.2}, {"member": "cell 1, site 143", "r²SCAN": 259.7, "LAK": 244.0, "HSE06": 278.0}, {"member": "cell 1, site 149", "r²SCAN": 469.6, "LAK": 488.9, "HSE06": 499.2}, {"member": "cell 1, site 164", "r²SCAN": 218.4, "LAK": 210.7, "HSE06": 242.6}, {"member": "cell 2, site 107", "r²SCAN": 468.7, "LAK": 467.6, "HSE06": 509.9}, {"member": "cell 2, site 110", "r²SCAN": 95.4, "LAK": 92.6, "HSE06": 97.7}, {"member": "cell 2, site 127", "r²SCAN": 115.6, "LAK": 104.9, "HSE06": 116.7}, {"member": "cell 2, site 135", "r²SCAN": 118.5, "LAK": 121.2, "HSE06": 121.5}, {"member": "cell 3, site 119", "note": "Its form is shallow in r²SCAN, and may ionise in a larger cell.", "r²SCAN": 499.6, "LAK": 501.4, "HSE06": 567.7}, {"member": "cell 3, site 133", "r²SCAN": 53.8, "LAK": 51.2, "HSE06": 53.1}, {"member": "cell 3, site 135", "r²SCAN": 137.5, "LAK": 135.0, "HSE06": 152.1}, {"member": "cell 3, site 92", "note": "Its form lies over another that a wider search found at its site.", "r²SCAN": 400.5, "LAK": 394.3, "HSE06": 427.3}, {"member": "cell 3, site 92, from a later search", "r²SCAN": 283.2, "LAK": 270.7, "HSE06": 300.6}, {"member": "cell 4, site 97", "r²SCAN": 712.4, "LAK": 711.4, "HSE06": 738.4}, {"member": "cell 5, site 103", "r²SCAN": 385.9, "LAK": 390.3, "HSE06": 407.8}, {"member": "cell 5, site 116", "r²SCAN": 246.9, "LAK": 241.8, "HSE06": 263.1}, {"member": "cell 5, site 150", "r²SCAN": 124.5, "LAK": 115.0, "HSE06": 127.9}, {"member": "cell 5, site 161", "r²SCAN": 254.2, "LAK": 243.0, "HSE06": 272.4}, {"member": "cell 6, site 152", "r²SCAN": 157.4, "LAK": 153.5, "HSE06": 173.8}, {"member": "cell 6, site 164", "note": "Its form is shallow in r²SCAN, and may ionise in a larger cell.", "r²SCAN": 196.5, "LAK": 178.5, "HSE06": 224.3}, {"member": "cell 6, site 84", "r²SCAN": 98.5, "LAK": 100.7, "HSE06": 101.6}, {"member": "cell 7, site 124", "note": "Its form lies over another that a wider search found at its site.", "r²SCAN": 267.1, "LAK": 265.1, "HSE06": 287.9}, {"member": "cell 7, site 124, from a later search", "r²SCAN": 375.8, "LAK": 371.2, "HSE06": 410.5}, {"member": "cell 7, site 130", "note": "Its form lies over another that a wider search found at its site.", "r²SCAN": 192.7, "LAK": 188.4, "HSE06": 203.6}, {"member": "cell 7, site 130, from a later search", "r²SCAN": 77.4, "LAK": 76.1, "HSE06": 77.5}, {"member": "cell 7, site 148", "r²SCAN": 484.7, "LAK": 487.0, "HSE06": 512.3}, {"member": "cell 7, site 149", "r²SCAN": 410.4, "LAK": 422.9, "HSE06": 439.2}, {"member": "cell 8, site 114", "note": "Its form lies over another that a wider search found at its site.", "r²SCAN": 180.4, "LAK": 169.3, "HSE06": 195.2}, {"member": "cell 8, site 114, from a later search", "r²SCAN": 149.6, "LAK": 140.6, "HSE06": 161.8}, {"member": "cell 8, site 141", "r²SCAN": 190.1, "LAK": 183.7, "HSE06": 203.4}, {"member": "cell 8, site 152", "r²SCAN": 529.3, "LAK": 522.5, "HSE06": 556.1}, {"member": "cell 8, site 99", "note": "Its form lies over another that a wider search found at its site.", "r²SCAN": 279.1, "LAK": 270.6, "HSE06": 309.3}, {"member": "cell 8, site 99, from a later search", "r²SCAN": 208.8, "LAK": 199.4, "HSE06": 231.2}], "agreement": {"margin": 1.0, "all methods": {"on_each_member's_sign": {"agree": 33, "disagree": 0}, "on_each_pair's_order": {"agree": 518, "disagree": 8, "too_close_to_tell": 2}}, "LAK against r²SCAN": {"on_each_member's_sign": {"agree": 33, "disagree": 0}, "on_each_pair's_order": {"agree": 521, "disagree": 4, "too_close_to_tell": 3}, "mean_difference": -3.39, "mean_absolute_difference_as_percent_of_the_mean_size": 2.5, "mean_absolute_difference_in_changes_between_members_as_percent_of_their_mean_size": 4.7}, "HSE06 against r²SCAN": {"on_each_member's_sign": {"agree": 33, "disagree": 0}, "on_each_pair's_order": {"agree": 523, "disagree": 3, "too_close_to_tell": 2}, "mean_difference": 19.9, "mean_absolute_difference_as_percent_of_the_mean_size": 7.1, "mean_absolute_difference_in_changes_between_members_as_percent_of_their_mean_size": 7.9}}}, {"quantity": "¹¹⁵In's isotropic coupling at the metal with the most spin at charge +1, in MHz", "methods_and_checks": ["Plane-wave PAW DFT in VASP 6.6.1, with the potentials In_d, Ga_d_GW, Zn, O and H, at 450 eV, in a periodic amorphous cell of about 72 metal atoms, made self-consistent at the one k-point (¼, ¼, ¼). Each run begins with a rough one in PBEsol, which in a charged cell gives a BRMIX warning, as it starts from neutral atoms. Every run is a single point at a structure that r²SCAN relaxed in our DFT code, in a cell that a learned potential had quenched. A defect's structure is a minimum from a search about one site. It needn't be the lowest there, nor its charge the stable one. The cell has one defect for about 100 O, and a uniform background cancels any charge. Its O are matched to the perfect film's by the least movement, which also names any vacant site, and a distance from the defect is from the nearest of that site and its H. r²SCAN and LAK are meta-GGAs, and HSE06 is a screened hybrid. A hyperfine coupling, as ESR or ENDOR sees it, is between the cell's one unpaired electron and a nucleus, with the atoms at rest, scalar relativity and no spin–orbit coupling. It has an isotropic (Fermi contact) part and a dipolar one, and its principal values include both. The core's polarisation is included for O, and left out for the metals. The nuclear g-factors are 5.586 for ¹H, −0.758 for ¹⁷O, 1.231 for ¹¹⁵In, 1.344 for ⁶⁹Ga and 0.350 for ⁶⁷Zn, from PySCF's table. An atom's spin is that within its own sphere, so the atoms' spins add up to less than one, and H's small sphere holds only about 37% of a neutral H atom's. The spread is the share of the atoms over which the spin lies, by the participation ratio of their spins' sizes. The pattern's standard deviation is that in field of all the ESR lines together, resolved splittings included, from the couplings of all the cell's In, Ga and H, taken as those isotopes, over all directions, at a g of 2 and in a much greater field. It isn't one line's width, and where one nucleus gives most of it, ESR may see separate lines. In, Ga and Zn count as bonded to O within 2.65, 2.35 and 2.5 Å, and to H within 2.45, 2.2 and 2.25, and H to O within 1.3. Such a form is almost never the stable one, and many sites have none. Of about 2,100, 99% lay over the mean of the two neighbouring charges in HSE06, and a neutral H atom by 1.7 to 3.2 eV. In eight small radicals in r²SCAN, each element's largest principal values were on average within 3% of those of PySCF with all electrons. In another, whose spin lies in a p orbital of O, r²SCAN's isotropic part there was 50% too large, and HSE06's 4%. At a Zn with spin in its d shell, the core's term that is left out can exceed the isotropic coupling. In six defects' cells in r²SCAN, four k-points moved the largest isotropic coupling by at most 3%, though in three the gap closed, so a larger cell, which wasn't tried, might not hold the electron so. LAK's and HSE06's values are at r²SCAN's structure, and would differ at their own. No second code has repeated a film. Against the largest principal values at ten nuclei, of interstitial Zn in ZnSe, H in CaF₂, muonium in MgO and the radicals ZnH, GaO and InO, HSE06's median miss was 5%, with eight within 30%, which passes our bars of 15% and three quarters. r²SCAN's was 5%, and LAK's 6%. But the only Ga and In among them, in GaO and InO, were 46 and 68% too small in HSE06, 30 and 44% in r²SCAN, and 10 and 12% in LAK. We found no measured coupling of a vacancy, or in a film."], "members": [{"member": "cell 1, site 100, In 8 (3 O)", "r²SCAN": 6658.0, "LAK": 6823.0, "HSE06": 6998.0}, {"member": "cell 1, site 143, In 14 (4 O)", "r²SCAN": 1983.0, "LAK": 1844.0, "HSE06": 2168.0}, {"member": "cell 1, site 149, In 1 (3 O)", "r²SCAN": 4575.0, "LAK": 4762.0, "HSE06": 4863.0}, {"member": "cell 1, site 164, In 5 (4 O)", "r²SCAN": 2117.0, "LAK": 2044.0, "HSE06": 2356.0}, {"member": "cell 2, site 107, In 7 (4 O)", "r²SCAN": 4557.0, "LAK": 4550.0, "HSE06": 4963.0}, {"member": "cell 3, site 119, In 8 (5 O)", "note": "Its form is shallow in r²SCAN, and may ionise in a larger cell.", "r²SCAN": 4854.0, "LAK": 4876.0, "HSE06": 5522.0}, {"member": "cell 3, site 92, In 18 (4 O)", "note": "Its form lies over another that a wider search found at its site.", "r²SCAN": 3864.0, "LAK": 3810.0, "HSE06": 4124.0}, {"member": "cell 3, site 92, from a later search, In 18 (4 O)", "r²SCAN": 2700.0, "LAK": 2599.0, "HSE06": 2874.0}, {"member": "cell 4, site 97, In 18 (3 O)", "r²SCAN": 6941.0, "LAK": 6931.0, "HSE06": 7194.0}, {"member": "cell 5, site 103, In 8 (4 O)", "r²SCAN": 3719.0, "LAK": 3775.0, "HSE06": 3934.0}, {"member": "cell 5, site 116, In 16 (4 O)", "r²SCAN": 2341.0, "LAK": 2304.0, "HSE06": 2495.0}, {"member": "cell 5, site 161, In 19 (4 O)", "r²SCAN": 2467.0, "LAK": 2359.0, "HSE06": 2645.0}, {"member": "cell 6, site 164, In 16 (4 O)", "note": "Its form is shallow in r²SCAN, and may ionise in a larger cell.", "r²SCAN": 1511.0, "LAK": 1400.0, "HSE06": 1763.0}, {"member": "cell 7, site 124, In 12 (3 O)", "note": "Its form lies over another that a wider search found at its site.", "r²SCAN": 2397.0, "LAK": 2388.0, "HSE06": 2591.0}, {"member": "cell 7, site 124, from a later search, In 12 (4 O)", "r²SCAN": 3577.0, "LAK": 3546.0, "HSE06": 3921.0}, {"member": "cell 7, site 130, In 20 (3 O)", "note": "Its form lies over another that a wider search found at its site.", "r²SCAN": 1865.0, "LAK": 1823.0, "HSE06": 1972.0}, {"member": "cell 7, site 148, In 17 (4 O)", "r²SCAN": 4721.0, "LAK": 4744.0, "HSE06": 4990.0}, {"member": "cell 7, site 149, In 15 (3 O)", "r²SCAN": 3997.0, "LAK": 4119.0, "HSE06": 4277.0}, {"member": "cell 8, site 141, In 0 (4 O)", "r²SCAN": 1826.0, "LAK": 1763.0, "HSE06": 1958.0}, {"member": "cell 8, site 152, In 11 (3 O)", "r²SCAN": 5150.0, "LAK": 5085.0, "HSE06": 5412.0}, {"member": "cell 8, site 99, In 16 (4 O)", "note": "Its form lies over another that a wider search found at its site.", "r²SCAN": 2716.0, "LAK": 2634.0, "HSE06": 3012.0}, {"member": "cell 8, site 99, from a later search, In 16 (5 O)", "r²SCAN": 2007.0, "LAK": 1920.0, "HSE06": 2232.0}], "agreement": {"margin": 10.0, "all methods": {"on_each_member's_sign": {"agree": 22, "disagree": 0}, "on_each_pair's_order": {"agree": 227, "disagree": 4}}, "LAK against r²SCAN": {"on_each_member's_sign": {"agree": 22, "disagree": 0}, "on_each_pair's_order": {"agree": 229, "disagree": 2}, "mean_difference": -20.2, "mean_absolute_difference_as_percent_of_the_mean_size": 2.1, "mean_absolute_difference_in_changes_between_members_as_percent_of_their_mean_size": 5.4}, "HSE06 against r²SCAN": {"on_each_member's_sign": {"agree": 22, "disagree": 0}, "on_each_pair's_order": {"agree": 229, "disagree": 2}, "mean_difference": 260.0, "mean_absolute_difference_as_percent_of_the_mean_size": 7.5, "mean_absolute_difference_in_changes_between_members_as_percent_of_their_mean_size": 6.5}}}, {"quantity": "⁶⁹Ga's isotropic coupling at the metal with the most spin at charge +1, in MHz", "methods_and_checks": ["Plane-wave PAW DFT in VASP 6.6.1, with the potentials In_d, Ga_d_GW, Zn, O and H, at 450 eV, in a periodic amorphous cell of about 72 metal atoms, made self-consistent at the one k-point (¼, ¼, ¼). Each run begins with a rough one in PBEsol, which in a charged cell gives a BRMIX warning, as it starts from neutral atoms. Every run is a single point at a structure that r²SCAN relaxed in our DFT code, in a cell that a learned potential had quenched. A defect's structure is a minimum from a search about one site. It needn't be the lowest there, nor its charge the stable one. The cell has one defect for about 100 O, and a uniform background cancels any charge. Its O are matched to the perfect film's by the least movement, which also names any vacant site, and a distance from the defect is from the nearest of that site and its H. r²SCAN and LAK are meta-GGAs, and HSE06 is a screened hybrid. A hyperfine coupling, as ESR or ENDOR sees it, is between the cell's one unpaired electron and a nucleus, with the atoms at rest, scalar relativity and no spin–orbit coupling. It has an isotropic (Fermi contact) part and a dipolar one, and its principal values include both. The core's polarisation is included for O, and left out for the metals. The nuclear g-factors are 5.586 for ¹H, −0.758 for ¹⁷O, 1.231 for ¹¹⁵In, 1.344 for ⁶⁹Ga and 0.350 for ⁶⁷Zn, from PySCF's table. An atom's spin is that within its own sphere, so the atoms' spins add up to less than one, and H's small sphere holds only about 37% of a neutral H atom's. The spread is the share of the atoms over which the spin lies, by the participation ratio of their spins' sizes. The pattern's standard deviation is that in field of all the ESR lines together, resolved splittings included, from the couplings of all the cell's In, Ga and H, taken as those isotopes, over all directions, at a g of 2 and in a much greater field. It isn't one line's width, and where one nucleus gives most of it, ESR may see separate lines. In, Ga and Zn count as bonded to O within 2.65, 2.35 and 2.5 Å, and to H within 2.45, 2.2 and 2.25, and H to O within 1.3. Such a form is almost never the stable one, and many sites have none. Of about 2,100, 99% lay over the mean of the two neighbouring charges in HSE06, and a neutral H atom by 1.7 to 3.2 eV. In eight small radicals in r²SCAN, each element's largest principal values were on average within 3% of those of PySCF with all electrons. In another, whose spin lies in a p orbital of O, r²SCAN's isotropic part there was 50% too large, and HSE06's 4%. At a Zn with spin in its d shell, the core's term that is left out can exceed the isotropic coupling. In six defects' cells in r²SCAN, four k-points moved the largest isotropic coupling by at most 3%, though in three the gap closed, so a larger cell, which wasn't tried, might not hold the electron so. LAK's and HSE06's values are at r²SCAN's structure, and would differ at their own. No second code has repeated a film. Against the largest principal values at ten nuclei, of interstitial Zn in ZnSe, H in CaF₂, muonium in MgO and the radicals ZnH, GaO and InO, HSE06's median miss was 5%, with eight within 30%, which passes our bars of 15% and three quarters. r²SCAN's was 5%, and LAK's 6%. But the only Ga and In among them, in GaO and InO, were 46 and 68% too small in HSE06, 30 and 44% in r²SCAN, and 10 and 12% in LAK. We found no measured coupling of a vacancy, or in a film."], "members": [{"member": "cell 2, site 110, Ga 40 (3 O)", "r²SCAN": 1967.0, "LAK": 2051.0, "HSE06": 2036.0}, {"member": "cell 2, site 127, Ga 46 (3 O)", "r²SCAN": 1141.0, "LAK": 1147.0, "HSE06": 1142.0}, {"member": "cell 2, site 135, Ga 38 (3 O)", "r²SCAN": 2964.0, "LAK": 3031.0, "HSE06": 3039.0}, {"member": "cell 3, site 133, Ga 33 (3 O)", "r²SCAN": 1028.0, "LAK": 1016.0, "HSE06": 1057.0}, {"member": "cell 3, site 135, Ga 45 (3 O)", "r²SCAN": 1013.0, "LAK": 1015.0, "HSE06": 1015.0}, {"member": "cell 5, site 150, Ga 28 (3 O)", "r²SCAN": 932.0, "LAK": 914.0, "HSE06": 940.0}, {"member": "cell 6, site 152, Ga 33 (3 O)", "r²SCAN": 994.0, "LAK": 983.0, "HSE06": 984.0}, {"member": "cell 6, site 84, Ga 35 (3 O)", "r²SCAN": 2313.0, "LAK": 2432.0, "HSE06": 2414.0}, {"member": "cell 7, site 130, from a later search, Ga 39 (3 O)", "r²SCAN": 1758.0, "LAK": 1811.0, "HSE06": 1783.0}, {"member": "cell 8, site 114, Ga 27 (3 O)", "note": "Its form lies over another that a wider search found at its site.", "r²SCAN": 1186.0, "LAK": 1201.0, "HSE06": 1204.0}, {"member": "cell 8, site 114, from a later search, Ga 27 (3 O)", "r²SCAN": 1219.0, "LAK": 1242.0, "HSE06": 1229.0}], "agreement": {"margin": 10.0, "all methods": {"on_each_member's_sign": {"agree": 11, "disagree": 0}, "on_each_pair's_order": {"agree": 54, "disagree": 0, "too_close_to_tell": 1}}, "LAK against r²SCAN": {"on_each_member's_sign": {"agree": 11, "disagree": 0}, "on_each_pair's_order": {"agree": 54, "disagree": 0, "too_close_to_tell": 1}, "mean_difference": 29.8, "mean_absolute_difference_as_percent_of_the_mean_size": 2.5, "mean_absolute_difference_in_changes_between_members_as_percent_of_their_mean_size": 7.2}, "HSE06 against r²SCAN": {"on_each_member's_sign": {"agree": 11, "disagree": 0}, "on_each_pair's_order": {"agree": 55, "disagree": 0}, "mean_difference": 29.8, "mean_absolute_difference_as_percent_of_the_mean_size": 2.1, "mean_absolute_difference_in_changes_between_members_as_percent_of_their_mean_size": 5.6}}}]}